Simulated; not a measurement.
{"formula": "Pd2Pt3Au", "space_group": "C2/m", "property": "plasma frequency and Fermi velocity", "method": {"name": "r²SCAN", "program": "The DFT code and BoltzTraP2 26.3.1", "known_error": "In our tests on 28 metals, its plasma frequencies missed the measured ones by 13% in the median and were mostly too high, most of all in the magnets Fe and FeSn, at 1.7 and 2.6 times the measured."}, "caution": "Some of these results are doubtful; see the notes after them.", "structure": {"cell": {"a": 11.888, "b": 3.949, "c": 8.855, "beta": 116.53}, "sites": [["Pd", "4i", 0.041, 0, 0.3699], ["Pd", "4i", 0.2926, 0, 0.628], ["Pt", "4i", 0.124, 0, 0.1229], ["Pt", "4i", 0.2089, 0, 0.8767], ["Pt", "4i", 0.4577, 0, 0.123], ["Au", "4i", 0.3745, 0, 0.3783]], "relaxed_in": "r²SCAN", "starting_structure": "a calculated one from the Alexandria database"}, "values": {"plasma_frequency_eV": null, "rms_fermi_velocity_1e5_m_per_s": null, "resistivity_times_mean_free_path_1e-16_ohm_m2": null}, "ground_state": {"method": "r²SCAN", "program": "dft", "energy_above_hull_meV_per_atom": 44, "magnetic_order": "none"}, "notes_on_the_results": {"notes": ["The sums over the Fermi surface are at 300 K, without spin–orbit coupling. The plasma frequency is Drude's, unscreened. All electrons are taken to have one mean free path λ, which isn't calculated. Correlations that make electrons heavier are left out. The figures below failed a check, so they are only a guide, and aren't given as values.", "The plasma frequency is 4.72 eV at 10° from the normal to the ab plane and 5.09 across that direction, with a root mean square of 4.97. The root-mean-square velocity is 3.27 × 10⁵ m/s. On their own k-mesh, these sums have 1.37 states per eV and atom at the Fermi level.", "The resistivity times λ is 7.56 × 10⁻¹⁶ Ω m² at 9° from the normal to the bc plane, 7.68 along b and 8.14 at 9° from c, with a harmonic mean of 7.78.", "These figures aren't quite converged: between the two densest k-meshes that were used, the lowest, the middle and the highest plasma frequency differ by 0.21, 0.20 and 0.18 eV, and their root mean square by 4%.", "These figures fail our check of the slopes at some points, where the interpolated ones are about 8% too shallow."]}, "run_times": {"this_property": ["r²SCAN single point with band energies, 38 runs (12 atoms, 240 k-points): from 18 s (bands at 783 k-points) to 75 s (bands at 785 k-points) on 16 vCPUs, summing to 25 min.", "BoltzTraP2, band interpolation and Boltzmann transport, 4 runs (12 atoms, 14 bands): from 9 s (124 irreducible k-points) to 37 s (2,235 irreducible k-points) on 4 vCPUs (AMD EPYC), summing to 68 s.", "BoltzTraP2, band interpolation and Boltzmann transport, 2 runs (12 atoms, 14 bands): 1.9 min (6,282 irreducible k-points) and 9.5 min (14,080 irreducible k-points) on 32 vCPUs.", "Together these used 13 vCPU-hours."]}}